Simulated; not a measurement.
{"kind": "a ferroelectric domain wall in a random alloy", "material": "Al₀.₈₇₅B₀.₁₂₅N", "phase": "wurtzite (P6₃mc), whose non-polar parent has flat hexagonal layers. That phase is assumed, and needn't be the stable one, nor switch in practice", "condition": "on its own relaxed lattice", "wall": "180° wall on (11-20), the armchair inversion boundary", "method": "Plane-wave PAW DFT at 0 K, with no applied field and no zero-point energy, in the DFT code, whose builds are named with the runs below. The main method is r²SCAN+rVV10, on whose forces the structures were relaxed. The periodic cell has 240 sites and two walls, and is 23 Å long. It holds one random arrangement (number 1), with the guests spread evenly over the planes, and its lattice is the single domain's, relaxed in the host's shape. The wall's energy is the mean of four walls, from two cells in which the domains have changed places, so that the alloy's local preference for either domain cancels. One wall was then put at four places, 1.5 Å apart, which climbing elastic bands join, with the wall held flat, so that all the rows of atoms in one plane reverse together. A wall that moves row by row meets lower barriers. The learned potential PET-MAD proposed starts and steps. It relaxed 6 shaken copies of each single domain, 11 of each place of the wall and several starting paths for each band, and DFT tried the lowest. A copy of a single domain in which a row had reversed wasn't counted, though in a rich alloy one can be lower. The values in r²SCAN, PBEsol, LDA and HSE06 are single points on the main method's structures, stretched as each one's lattice of the pure host is, which tend to agree better than separate relaxations would. In a rich alloy the pure host's stretch leaves the other methods under stress. The DFT code's energies are on a shifted 2×2×1 k-mesh, at a cutoff of 540 eV (510 in HSE06). Its search for lower electronic states was on for each of those points, which were closed shells, without spin.", "numerical_checks": "One arrangement in a small cell is only a sample. Along one series of AlScN the wall's energy strayed from a smooth trend by up to about 20%. Barriers hold only for the cell that is named, since in AlN eight lone defects' effects on one changed by 100% of their mean size, on average, in a cell of twice the area.", "series": ["The 180° wall on (11-20), the armchair inversion boundary, in AlN alloyed with B, in arrangement 1, changing the share of its Al that is replaced", "The 180° wall on (11-20), the armchair inversion boundary, in AlN with about 12% of its Al replaced, in arrangement 1, changing the guests"], "lab_check": "No measured barrier or binding energy was found, nor any directly measured wall energy, so those are unchecked. The main method met five of six marks on walls' structure and gap, which were set beforehand. At GaN's (10-10) wall one domain's Ga layers lie 7.5 pm along c from the other's N layers, against a measured 8 ± 1 (7% less), and the wall expands by 4.7 pm, against 0 ± 4, which is the miss (1.7% of the planes' spacing; Labat et al., doi:10.1021/acsnano.5b03857). That plane is lower than (11-20), as is seen. The gap there is unchanged within 0.4%, where luminescence suggests a fall of 0.55% (arXiv:1607.04036). That met its mark only barely, so small changes of a gap shouldn't be trusted. In GaN with 31% Sc, the steps between facing columns are 2% larger for the metals, and 15% smaller for N, than those imaged in a film that its authors modelled at that share (arXiv:2312.08645).", "wall_energy_mJ_per_m2": {"r²SCAN+rVV10": 317, "r²SCAN": 302, "PBEsol": 311, "LDA": 329, "HSE06": 306}, "mean_barrier_of_the_three_steps_in_both_directions_mJ_per_m2": {"r²SCAN+rVV10": 274, "r²SCAN": 274, "PBEsol": 253, "LDA": 266, "HSE06": 271}, "agreement": "The methods agree on the sign of the wall's energy, and span 8% of the largest value. The methods agree on the sign of the mean barrier to one step of the wall, and span 8% of the largest value.", "frame": "The wall lies in the xy plane, with the domain A above it and B below, and a step moves it upwards, so that B grows. From the non-polar parent, A's cations are shifted against its anions towards +x, and B's towards −x, and at a 90° wall both towards +z as well. A row is a line of atoms along x.", "steps": [{"band": 1, "cations_in_the_rows_that_reverse": {"Al": 7, "B": 1}, "barrier_upwards_and_downwards_eV": {"r²SCAN+rVV10": [2.163, 1.667], "r²SCAN": [2.191, 1.61], "PBEsol": [1.957, 1.657], "LDA": [1.977, 1.775], "HSE06": [2.159, 1.637]}}, {"band": 2, "cations_in_the_rows_that_reverse": {"Al": 7, "B": 1}, "barrier_upwards_and_downwards_eV": {"r²SCAN+rVV10": [1.627, 1.741], "r²SCAN": [1.626, 1.739], "PBEsol": [1.533, 1.653], "LDA": [1.593, 1.715], "HSE06": [1.619, 1.748]}}, {"band": 3, "cations_in_the_rows_that_reverse": {"Al": 7, "B": 1}, "barrier_upwards_and_downwards_eV": {"r²SCAN+rVV10": [1.789, 1.564], "r²SCAN": [1.788, 1.592], "PBEsol": [1.635, 1.33], "LDA": [1.702, 1.361], "HSE06": [1.755, 1.489]}}], "in_r²SCAN+rVV10": {"lattice_Å": {"a": 3.04, "c": 4.874}, "shift_between_the_domains_as_a_share_of_the_pure_host's": 0.986, "wall's_area_in_the_cell_Å2": 102.7, "pure_host's_wall_energy_mJ_per_m2": 299, "bonds_and_charges": {"about": "An ion's neighbours are the counter-ions within 1.27 times the mean of its three shortest bonds.", "in_a_single_domain": {"Al": {"ions_by_number_of_neighbours": {"4": 105}, "shortest_mean_longest_bond_Å": [1.828, 1.881, 1.959], "least_and_most_Bader_charge": [2.49, 2.51]}, "N": {"least_and_most_Bader_charge": [-2.51, -2.26]}, "B": {"ions_by_number_of_neighbours": {"4": 15}, "shortest_mean_longest_bond_Å": [1.579, 1.667, 1.829], "least_and_most_Bader_charge": [2.14, 2.21]}}, "within_2.9_Å_of_the_walls": {"Al": {"ions_by_number_of_neighbours": {"4": 56}, "shortest_mean_longest_bond_Å": [1.811, 1.875, 1.961], "least_and_most_Bader_charge": [2.49, 2.51]}, "N": {"least_and_most_Bader_charge": [-2.51, -2.25]}, "B": {"ions_by_number_of_neighbours": {"4": 8}, "shortest_mean_longest_bond_Å": [1.57, 1.658, 1.939], "least_and_most_Bader_charge": [2.16, 2.22]}}}}, "gap_on_the_k-mesh,_which_misses_Γ,_in_a_single_domain_and_with_the_walls_eV": {"r²SCAN+rVV10": [5.56, 5.38], "HSE06": [6.32, 6.16]}, "structure_in_r²SCAN+rVV10": {"about": "The atoms within 2.9 Å of the plane where the domains were joined, in Å.", "cell": [[9.749, 0.0, 0.0], [0.0, 10.532, 0.0], [0.006, 2.669, 22.878]], "atoms": ["Al -0.255 4.292 -2.284", "Al 2.297 6.049 -2.379", "N 0.402 6.031 -2.353", "N 2.944 4.305 -2.340", "Al -0.284 9.564 -2.322", "Al 2.181 0.798 -2.296", "N 0.308 0.797 -2.257", "N 2.729 9.551 -2.313", "B 4.521 4.297 -2.384", "Al 6.958 6.001 -2.301", "N 5.049 5.903 -2.417", "N 7.631 4.264 -2.244", "Al 4.582 9.545 -2.237", "Al 6.976 0.788 -2.176", "N 5.086 0.879 -2.106", "N 7.574 9.568 -2.319", "Al -0.319 1.678 -0.742", "Al 2.332 3.417 -0.825", "N 0.410 3.371 -0.819", "N 2.942 1.683 -0.845", "Al -0.254 6.924 -0.842", "Al 2.164 8.684 -0.774", "N 0.263 8.686 -0.786", "N 2.744 6.949 -0.818", "B 4.506 1.800 -0.910", "Al 6.952 3.310 -0.806", "N 5.017 3.326 -0.968", "N 7.564 1.577 -0.605", "Al 4.641 6.920 -0.838", "Al 7.087 8.716 -0.753", "N 5.188 8.696 -0.726", "N 7.564 6.934 -0.785", "Al 0.339 9.620 0.827", "Al 2.952 0.835 0.814", "N -0.377 0.782 0.881", "N 2.267 9.644 0.837", "Al 0.457 4.290 0.792", "Al 2.844 6.062 0.819", "N -0.150 6.017 0.776", "N 2.368 4.290 0.818", "Al 5.329 9.750 0.838", "B 7.737 0.787 0.818", "N 4.801 1.015 0.838", "N 7.237 9.779 0.815", "Al 5.177 4.232 0.745", "Al 7.692 5.996 0.833", "N 4.743 6.028 0.811", "N 7.071 4.283 0.740", "Al 0.347 6.929 2.308", "Al 2.864 8.699 2.348", "N -0.154 8.704 2.342", "N 2.228 6.955 2.320", "Al 0.373 1.671 2.309", "Al 2.909 3.384 2.341", "N -0.208 3.423 2.283", "N 2.226 1.659 2.300", "Al 5.340 6.928 2.330", "Al 7.727 8.715 2.330", "N 4.740 8.705 2.297", "N 7.232 6.866 2.451", "B 5.372 1.692 2.161", "Al 7.662 3.420 2.242", "N 4.818 3.240 2.311", "N 7.040 1.608 2.123"]}, "run_times": ["r²SCAN+rVV10 relaxation of the unit cell, with starts or steps proposed by the learned potential PET-MAD, and its Berry phases (4 atoms): 26 s on 8 vCPUs (AMD EPYC).", "r²SCAN+rVV10 relaxations and elastic bands of a clean wall in the DFT code, with starts or steps proposed by the learned potential PET-MAD (60 atoms): 322 s on 8 vCPUs (AMD EPYC).", "r²SCAN+rVV10 single points, with a search for lower electronic states (60 atoms): 61 s on 8 vCPUs (AMD EPYC).", "r²SCAN+rVV10 relaxations of the alloy's two single domains, in the DFT code, with starts or steps proposed by the learned potential PET-MAD (240 atoms): 344 s on 16 vCPUs (AMD EPYC).", "r²SCAN+rVV10 relaxations of the alloy with the wall at one place, in the DFT code, with starts or steps proposed by the learned potential PET-MAD, 5 runs (240 atoms): 228 to 412 s each on 16 vCPUs (AMD EPYC, Intel Xeon).", "r²SCAN+rVV10 elastic bands of one step of the wall, in the DFT code, with starts or steps proposed by the learned potential PET-MAD, 3 runs (240 atoms): 2,100 to 2,952 s each on 16 vCPUs (AMD EPYC).", "r²SCAN+rVV10 single points, with a search for lower electronic states (240 atoms): 558 s on 16 vCPUs (AMD EPYC).", "r²SCAN relaxation of the unit cell, with starts or steps proposed by the learned potential PET-MAD, and its Berry phases (4 atoms): 22 s on 8 vCPUs (AMD EPYC).", "r²SCAN single points, with a search for lower electronic states (240 atoms): 322 s on 16 vCPUs (AMD EPYC).", "PBEsol relaxation of the unit cell, with starts or steps proposed by the learned potential PET-MAD, and its Berry phases (4 atoms): 20 s on 8 vCPUs (AMD EPYC).", "PBEsol single points, with a search for lower electronic states (240 atoms): 333 s on 16 vCPUs (AMD EPYC).", "LDA relaxation of the unit cell, with starts or steps proposed by the learned potential PET-MAD, and its Berry phases (4 atoms): 17 s on 8 vCPUs (AMD EPYC).", "LDA single points, with a search for lower electronic states (240 atoms): 376 s on 16 vCPUs (AMD EPYC).", "HSE06 relaxation of the unit cell, with starts or steps proposed by the learned potential PET-MAD (4 atoms): 19 s on 8 vCPUs (AMD EPYC).", "HSE06 single points, with a search for lower electronic states (240 atoms): 124 s on one H200."]}